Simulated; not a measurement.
{"formula": "C10H8N4O2", "space_group": "P-1", "property": "Bader charges", "method": {"name": "r²SCAN+rVV10, with Bader's analysis of the density", "program": "our DFT code", "known_error": "In our tests on over 100 crystals, our DFT code's and VASP's mean charges of an element differed by 0.01 e in the median, and by about 0.3 e at most, in perchlorates, where our DFT code's match a calculation with all the electrons."}, "notes": ["Sites are numbered by element in the order of the structure's list, and are given only where an element's atoms differ by 0.05 e or more.", "A Bader charge is not an oxidation state: in a salt it's usually smaller, and in an alloy it also counts how the atoms share the space.", "Our own script averages the atoms' charges, and gives any maximum of the density on a bond between two like atoms of a non-metal or metalloid to those atoms.", "The remaining notes are on the crystal's structure and ground state.", "In a crystal of molecules, the gap in r²SCAN+rVV10 was typically 35 to 45% narrower than by G₀W₀ in our tests."], "structure": {"cell": {"a": 6.106, "b": 8.175, "c": 10.03, "alpha": 99.16, "beta": 93.88, "gamma": 106.85}, "sites": [["C", "2i", -0.0121, 0.2817, 0.4668], ["C", "2i", 0.0135, 0.148, 0.6605], ["C", "2i", 0.1203, 0.8131, 0.4397], ["C", "2i", 0.1208, 0.2448, 0.1102], ["C", "2i", 0.1527, 0.4228, 0.1304], ["C", "2i", 0.2269, 0.3316, 0.4753], ["C", "2i", 0.25, 0.2099, 0.6605], ["C", "2i", 0.3116, 0.1857, 0.1209], ["C", "2i", 0.3788, 0.5305, 0.1587], ["C", "2i", 0.4708, 0.692, 0.85], ["H", "2i", 0.0518, 0.8462, 0.9124], ["H", "2i", 0.0115, 0.4773, 0.1233], ["H", "2i", 0.0601, 0.9238, 0.2633], ["H", "2i", 0.1118, 0.6859, 0.6126], ["H", "2i", 0.3066, 0.8545, 0.4451], ["H", "2i", 0.2984, 0.0489, 0.1074], ["H", "2i", 0.3178, 0.4043, 0.4037], ["H", "2i", 0.3193, 0.7347, 0.8424], ["O", "2i", 0.2712, 0.7672, 0.1082], ["O", "2i", 0.353, 0.012, 0.7756], ["N", "2i", 0.3589, 0.2952, 0.5712], ["N", "2i", 0.3937, 0.1678, 0.7623], ["N", "2i", 0.4142, 0.7153, 0.1717], ["N", "2i", 0.4353, 0.521, 0.8334]], "relaxed_in": "r²SCAN+rVV10", "starting_structure": "a measured one from the Crystallography Open Database"}, "values": {"mean_charges_e": {"C": 0.29, "H": 0.1, "O": -0.53, "N": -0.66}, "charges_of_unlike_sites_e": {"C1": -0.01, "C2": 0.04, "C3": -0.01, "C4": -0.02, "C5": 0.02, "C6": 0.55, "C7": 0.92, "C8": -0.03, "C9": 0.9, "C10": 0.57, "H1": 0.1, "H2": 0.13, "H3": 0.11, "H4": 0.08, "H5": 0.09, "H6": 0.13, "H7": 0.09, "H8": 0.08, "N1": -1.29, "N2": -0.03, "N3": -0.04, "N4": -1.3}, "mean_basin_volumes_Å3": {"C": 10.3, "H": 6.1, "O": 15.9, "N": 11.9}}, "ground_state": {"method": "r²SCAN+rVV10", "program": "our DFT code", "energy_above_hull_meV_per_atom": 439, "magnetic_order": "none"}, "run_times": {"this_property": ["Our DFT code, r²SCAN+rVV10 single point with Bader charges (48 atoms, 96 k-points): 50 s on 16 vCPUs (Intel Xeon)."]}}